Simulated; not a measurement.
{"material": "Two layers of SnSe₂, antiparallel, under a vertical pressure of 4 GPa", "series": ["Two layers of SnSe₂, antiparallel: the vertical pressure changes"], "method": "Plane-wave PAW DFT in VASP, with static nuclei and a dipole correction, for a free-standing stack. It's relaxed in r²SCAN+rVV10 at 380 eV and 12×12 k-points, and again in each of rev-vdW-DF2, optB86b-vdW and LDA, on that method's own lattice. The lattice is the lone layer's. HSE06-D3(BJ) gives single points on the r²SCAN+rVV10 structures, at 350 eV and 9×9 k-points. Levels are generalised Kohn–Sham ones, on the mesh and the lines of symmetry, or for HSE06 on its mesh and at the main method's edges and valleys. Spin–orbit coupling is left out unless it's named, and starts with spin were tried in r²SCAN+rVV10. Each layer's type of structure is assumed, and it may never have been made in that form. The whole upper layer is shifted along the cell's long diagonal, and at each shift only its mean place in the plane is held. Each stacking keeps its symmetry, which in the hollows is threefold. Barriers and stresses are read from a Fourier series through those energies and slopes. The pressure is a constant force on the outermost atoms, whose work the energies include. Real bilayers switch by moving their walls, so the barrier gives no coercive field. The FFT grids are set by hand, so that compared runs share them, and VASP warns wherever one is under its accurate size.", "definitions": "In the eclipsed stacking the facing anions lie over each other, and the hollow ones are a third and two thirds of the cell's long diagonal from it. A stacking's letters are its planes' sites from the bottom, with capitals for the anions and a space between layers. Two layers are parallel if the sites run the same way from the first plane of each to its second. The binding energy is against the layers alone on the same lattice, per area of one interface, and a spacing is between the facing planes of atoms. The potential's step is the electrostatic potential in the vacuum above less that below, and so is positive where the dipole points up. An electron's vacuum level is that much higher below than above. The polarisation is the dipole per area, which is ε₀ times the step. The moved electrons are those that cross the middle of a gap as the layers are put together.", "known_errors": ["Against measurements, r²SCAN+rVV10's mean absolute error, as a share of their mean, is 16% for the steps of BN's and four dichalcogenides' parallel stacks of 2 to 6 layers (chiefly Wang et al., arXiv:2108.07659, and Cao et al., arXiv:2407.20303; 14 values, mostly too low; 18% in changes between like cases, with 13 of 16 the right way; mark met); 2.8% for a BN bilayer's steps up to 1.7 GPa (arXiv:2609.30491; 5 values, mostly too high; 13% in changes between like cases, with 10 of 10 the right way; mark met); 6% for the splittings at K between the layers of WSe₂ (2 values; 36% in changes between like cases, with 1 of 1 the right way; mark met); 7% for bilayers' shear modes (10 values, mostly too low; 29% in changes between like cases, with 4 of 4 the right way; mark met); 6% for their breathing modes (7 values, mostly too low; 48% in changes between like cases, with 5 of 5 the right way; mark met); 51% for a shear wall's width in WS₂ (Weston et al., arXiv:1911.12664, who don't define it; 1 value, too high; mark missed); 0.3% for hexagonal layers' lattice constants, against their bulk crystals' (11 values, mostly too high; 2.2% in changes between like cases, with 53 of 53 the right way; mark met); 1.6% for the distances between layers' middles, against their bulk crystals' (13 values, mostly too high; 3.4% in changes between like cases, with 67 of 67 the right way; mark met). The marks are our own, and were set beforehand.", "Barriers and binding energies weren't checked against measurements. In an early sample of these bilayers, the bridge's energy differs from the RPA's by 6% (40 cases, and 30% at worst) in r²SCAN+rVV10, and by 77% (40 cases, mostly above, and 124% at worst) in HSE06-D3(BJ). Neither the RPA nor HSE06-D3(BJ) has its own spacings, on which that energy depends steeply.", "The LDA has no long-range dispersion. Its binding energies in an early sample of bilayers differ from r²SCAN+rVV10's by 34% (144 cases, mostly below, and 50% at worst).", "In an early sample, Quantum ESPRESSO differs from VASP by 7% (47 cases, mostly below, and at worst −9.9 against +1.9 mV) in the step, and 11% (56 cases, mostly below, and 18% at worst) in the bridge's energy. Each such percentage is the sum of the differences' sizes over the sum of the values'. A later case can differ by more than the sample's worst.", "A Janus layer's own step differs between the codes through Quantum ESPRESSO's potentials, which were made for PBE. In one MoSSe layer its step is 11% under VASP's with PseudoDojo's and 5% over with SG15's, while harder potentials move VASP's by under 2%.", "Band edges and gaps weren't checked against measurements. These methods' gaps, HSE06's included, are usually under a free layer's quasiparticle gap."], "layers_from_the_bottom": [{"layer": "SnSe₂", "structure": "octahedral (T)", "r²SCAN+rVV10": {"own_lattice_constant_A": 3.816, "strain_percent": 0.0, "size_of_its_own_step_V": 0.0}}], "symmetry": "The two hollow stackings are each other's mirror images, with the same energy and opposite dipoles. So only the first is listed, and the bridge and the eclipsed stacking have no vertical dipole.", "lattice_constant_A": {"r²SCAN+rVV10": 3.816, "rev-vdW-DF2": 3.838, "optB86b-vdW": 3.831, "LDA": 3.771}, "stackings": {"first hollow": {"sites": "AbC AcB", "spacing_A": {"r²SCAN+rVV10": 2.63, "rev-vdW-DF2": 2.451, "optB86b-vdW": 2.463, "LDA": 2.368}, "potential's_step_mV": {"r²SCAN+rVV10": 50.3, "rev-vdW-DF2": 55.6, "optB86b-vdW": 54.8, "LDA": 64.3, "HSE06-D3(BJ)": 50.4}, "upward_force_left_on_the_upper_layer_eV_per_A_per_cell": {"HSE06-D3(BJ)": -0.187}, "electrons_moved_up_1e12_per_cm2": {"r²SCAN+rVV10": [-1.7]}, "rise_of_the_mean_potential_at_the_atoms_between_the_layers_mV": {"r²SCAN+rVV10": 52.9, "rev-vdW-DF2": 62.5, "rev-vdW-DF2 with spin–orbit coupling": 63.7, "optB86b-vdW": 61.4, "LDA": 72.4, "HSE06": 49.3}, "shear_mode_of_rigid_layers_per_cm": {"r²SCAN+rVV10": 27.9, "rev-vdW-DF2": 29.9, "optB86b-vdW": 29.8, "LDA": 31.7}, "breathing_mode_of_rigid_layers_per_cm": {"r²SCAN+rVV10": 45.4, "rev-vdW-DF2": 48.3, "optB86b-vdW": 47.9, "LDA": 52.0}, "gap_eV": {"r²SCAN+rVV10": 0.901, "rev-vdW-DF2": 0.441, "rev-vdW-DF2 with spin–orbit coupling": 0.413, "optB86b-vdW": 0.47, "LDA": 0.392, "HSE06": 1.276}, "valence_and_conduction_edges_against_the_vacuum_above_eV": {"r²SCAN+rVV10": [-6.19, -5.29], "rev-vdW-DF2": [-5.92, -5.479], "rev-vdW-DF2 with spin–orbit coupling": [-5.872, -5.459], "optB86b-vdW": [-5.889, -5.419], "LDA": [-5.835, -5.443], "HSE06": [-6.409, -5.132]}, "their_places": {"r²SCAN+rVV10": ["0.39 of the way from Γ to K, with 51% and 49% on the layers from the bottom", "M, with 30% and 70% on the layers from the bottom"], "rev-vdW-DF2 with spin–orbit coupling": ["0.39 of the way from Γ to K, with 51% and 49% on the layers from the bottom", "M, with 31% and 69% on the layers from the bottom"], "HSE06": ["0.39 of the way from Γ to K, with 51% and 49% on the layers from the bottom", "M, with 32% and 68% on the layers from the bottom"]}}, "bridge": {"sites": "midway between the hollows", "energy_over_the_first_hollow_meV_per_cell": {"r²SCAN+rVV10": 61.06, "LDA": 74.69, "HSE06-D3(BJ)": 76.47}, "spacing_A": {"r²SCAN+rVV10": 2.75, "LDA": 2.461}, "upward_force_left_on_the_upper_layer_eV_per_A_per_cell": {"HSE06-D3(BJ)": -0.169}}, "eclipsed": {"sites": "AbC CbA", "energy_over_the_first_hollow_meV_per_cell": {"r²SCAN+rVV10": 329.44, "rev-vdW-DF2": 387.65, "optB86b-vdW": 382.41, "LDA": 400.09, "HSE06-D3(BJ)": 404.86}, "spacing_A": {"r²SCAN+rVV10": 3.411, "rev-vdW-DF2": 3.343, "optB86b-vdW": 3.343, "LDA": 3.291}, "upward_force_left_on_the_upper_layer_eV_per_A_per_cell": {"HSE06-D3(BJ)": -0.134}}}, "sliding_between_the_hollows": {"change_in_the_step_from_the_first_to_the_second_mV": {"r²SCAN+rVV10": -100.5, "rev-vdW-DF2": -111.2, "optB86b-vdW": -109.6, "LDA": -128.5, "HSE06-D3(BJ)": -100.7}, "half_the_change_in_polarisation_pC_per_m": {"r²SCAN+rVV10": 0.445, "rev-vdW-DF2": 0.492, "optB86b-vdW": 0.485, "LDA": 0.569, "HSE06-D3(BJ)": 0.446}, "methods_agree_on_that_change's_sign": "yes", "barrier_from_the_lower_hollow_meV_per_cell": {"r²SCAN+rVV10": 61.06, "LDA": 74.69}, "barrier_from_the_lower_hollow_meV_per_A2": {"r²SCAN+rVV10": 4.843, "LDA": 6.064}, "largest_shear_stress_out_of_the_lower_hollow_MPa": {"r²SCAN+rVV10": 1089.0, "rev-vdW-DF2": 1245.0, "optB86b-vdW": 1239.0, "LDA": 1396.0}}, "lone_wall_between_opposite_domains": {"model": "These are worked out from each method's sliding curve and the layer's stiffness, by the continuum Frenkel–Kontorova model of two flat sheets that share the strain, and not from a cell with a wall in it. A shear wall runs along the slip, and a tensile one across it. The width is the slip over its steepest gradient.", "layer's_C11_and_C12_N_per_m": {"r²SCAN+rVV10": [70.6, 17.3], "rev-vdW-DF2": [62.0, 14.7], "optB86b-vdW": [62.9, 15.0], "LDA": [67.7, 17.0]}, "shear_wall's_energy_eV_per_nm": {"r²SCAN+rVV10": 1.291, "rev-vdW-DF2": 1.279, "optB86b-vdW": 1.285, "LDA": 1.368}, "shear_wall's_width_nm": {"r²SCAN+rVV10": 2.04, "rev-vdW-DF2": 1.81, "optB86b-vdW": 1.83, "LDA": 1.76}, "tensile_wall's_energy_eV_per_nm": {"r²SCAN+rVV10": 2.1, "rev-vdW-DF2": 2.071, "optB86b-vdW": 2.082, "LDA": 2.235}, "tensile_wall's_width_nm": {"r²SCAN+rVV10": 3.32, "rev-vdW-DF2": 2.94, "optB86b-vdW": 2.96, "LDA": 2.87}}, "r²SCAN+rVV10_along_the_long_diagonal": {"shift_from_the_eclipsed_stacking_A": [0.0, 1.101, 2.203, 2.754, 3.304], "energy_meV_per_cell": [329.44, 191.74, 0.0, 32.7, 61.06], "spacing_A": [3.411, 3.028, 2.63, 2.689, 2.75], "potential's_step_mV": [0.0, 30.3, 50.3, 42.6, 0.0]}, "r²SCAN+rVV10_structure_in_the_first_hollow": {"cell_A": [[3.3045, -1.9078, 0.0], [3.3045, 1.9078, 0.0], [0.0, 0.0, 24.0]], "fractional_positions": {"Se": "0.0000 0.0000 0.3155; 0.6667 0.6667 0.4451; 0.0000 0.0000 0.5547; 0.3333 0.3333 0.6845", "Sn": "0.3333 0.3333 0.3801; 0.6667 0.6667 0.6200"}}, "run_times": ["r²SCAN+rVV10 relaxation in VASP, 7 runs (3 to 6 atoms): 65 to 413 s each on 8 vCPUs (AMD EPYC, Intel Xeon).", "r²SCAN+rVV10 relaxation in VASP, 4 runs (6 atoms): 403 to 788 s each on 16 vCPUs (AMD EPYC, Intel Xeon).", "r²SCAN+rVV10 single point and bands in VASP (6 atoms): 179 s on 16 vCPUs (AMD EPYC).", "r²SCAN+rVV10 single points in VASP (6 atoms): 459 s on 8 vCPUs (AMD EPYC).", "rev-vdW-DF2 relaxation in VASP, 9 runs (3 to 6 atoms): 23 to 497 s each on 8 vCPUs (AMD EPYC, Intel Xeon).", "rev-vdW-DF2 single point and bands in VASP (6 atoms): 73 s on 8 vCPUs (AMD EPYC).", "rev-vdW-DF2 single point and bands with spin–orbit coupling in VASP (6 atoms): 368 s on 16 vCPUs (AMD EPYC).", "rev-vdW-DF2 single points in VASP (6 atoms): 156 s on 8 vCPUs (AMD EPYC).", "optB86b-vdW relaxation in VASP, 9 runs (3 to 6 atoms): 31 to 699 s each on 8 vCPUs (AMD EPYC, Intel Xeon).", "optB86b-vdW single point and bands in VASP (6 atoms): 120 s on 8 vCPUs (AMD EPYC).", "optB86b-vdW single points in VASP (6 atoms): 174 s on 8 vCPUs (AMD EPYC).", "LDA relaxation in VASP, 9 runs (3 to 6 atoms): 14 to 395 s each on 8 vCPUs (AMD EPYC, Intel Xeon).", "LDA single point and bands in VASP (6 atoms): 101 s on 8 vCPUs (AMD EPYC).", "LDA single points in VASP (6 atoms): 165 s on 8 vCPUs (AMD EPYC).", "HSE06-D3(BJ) single point in VASP, 3 runs (6 atoms): 536 to 1,617 s each on 32 vCPUs (AMD EPYC).", "r²SCAN+rVV10 single points with spin in VASP (6 atoms): 537 s on 8 vCPUs (AMD EPYC).", "r²SCAN+rVV10 single points of the layers, together and alone, in VASP (6 atoms): 182 s on 8 vCPUs (Intel Xeon)."]}